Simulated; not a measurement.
{"formula": "Ni6IrCu", "space_group": "P4/mmm", "property": "band gap", "method": {"name": "HSE06, without phonons or spin–orbit coupling", "program": "dft", "known_error": "In our tests HSE06 closed several narrow gaps, of up to 0.3 eV, and an optical one of 0.75 eV. A zero can also be false where the real crystal has a lower symmetry."}, "notes": ["The remaining notes are on the crystal's structure and ground state.", "The magnetic orders were compared without spin–orbit coupling, which is strong on Ir, and can change which is lowest.", "r²SCAN can give a metal moments that are too large, or that the real one lacks, and can choose the wrong order."], "structure": {"cell": {"a": 3.564, "c": 7.044}, "sites": [["Ni", "1a", 0, 0, 0], ["Ni", "1b", 0, 0, 0.5], ["Ni", "4i", 0, 0.5, 0.255], ["Ir", "1c", 0.5, 0.5, 0], ["Cu", "1d", 0.5, 0.5, 0.5]], "relaxed_in": "r²SCAN", "starting_structure": "a calculated one from the Alexandria database"}, "values": {"band_gap_eV": 0.0}, "ground_state": {"method": "r²SCAN", "program": "dft", "energy_above_hull_meV_per_atom": 27, "band_gap_eV": 0.0, "band_gap_with_spin_orbit_eV": 0.0, "magnetic_order": "ferromagnetic"}, "notes_on_the_results": {"notes": ["Neither spin has a gap at the Fermi level in HSE06."]}, "run_times": {"this_property": ["HSE06 single point with band energies (8 atoms, 216 k-points, bands at 9 k-points, spin-polarised): 7.5 min on 16 vCPUs (Intel Xeon).", "HSE06 single point (8 atoms, 216 k-points, spin-polarised): 2.4 min on 16 vCPUs (Intel Xeon).", "Together these used 2.6 vCPU-hours."]}}